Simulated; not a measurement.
{"formula": "Li3Ca2RuO6", "space_group": "C2/m", "property": "refractive index and optical absorption", "method": {"name": "r²SCAN by independent particles, moved to HSE06's gap, without excitons, local fields, phonons or spin–orbit coupling", "program": "dft", "known_error": "We have no test on magnets, and in our tests on 54 other crystals with direct gaps over 1.2 eV, it missed the refractive index measured below the gap by 3% on average."}, "notes": ["In a magnet one shift for all transitions is crude, and those within an ion's own shell, which colour many such crystals, are missing.", "The onsets share the error of HSE06's gap. In our one test on a magnet of a 4d or 5d metal HSE06's gap was about 2 eV wider than the measured one, and in 44 magnetic insulators of 3d metals it missed by 0.7 eV on average.", "The remaining notes are on the crystal's structure and ground state.", "r²SCAN can choose the wrong magnetic order, or give one to a crystal that really has none."], "caution": "The crystal's structure or ground state is in some doubt; see the notes after the results.", "structure": {"cell": {"a": 5.482, "b": 9.935, "c": 5.162, "beta": 108.27}, "sites": [["Li", "2a", 0, 0, 0], ["Li", "4g", 0, 0.3759, 0], ["Ca", "4h", 0, 0.1699, 0.5], ["Ru", "2d", 0, 0.5, 0.5], ["O", "4i", 0.2713, 0, 0.7317], ["O", "8j", 0.2115, 0.3593, 0.738]], "relaxed_in": "r²SCAN", "starting_structure": "a calculated one from the Alexandria database"}, "values": {"refractive_index_at_long_wavelengths": 2.05, "electronic_permittivity": 4.19, "refractive_index_at_589_nm": 2.14, "refractive_index_at_589_nm_by_polarisation": {"nearly perpendicular to the ab plane": 2.11, "at 11° from a": 2.14, "at 6° from b": 2.16}, "birefringence_at_long_wavelengths": 0.055, "birefringence_at_589_nm": 0.057, "abbe_number": 14, "onset_of_direct_absorption_at_1_per_μm_eV": 3.11, "onset_above_band_gap_eV": 0.07, "onset_of_direct_absorption_at_10_per_μm_eV": 3.29, "direct_absorption_at_589_nm_per_μm": 0, "efficiency_of_an_ideal_solar_cell_0.5_μm_thick_by_direct_absorption_percent": 2.6}, "ground_state": {"method": "r²SCAN", "program": "dft", "energy_above_hull_meV_per_atom": 35, "magnetic_order": "antiferromagnetic"}, "notes_on_the_results": {"notes": ["Every transition is moved up by 1.37 eV, which makes the least direct gap 3.08 eV, as in HSE06. The band gap in HSE06 is 3.04 eV, and without phonons nothing is absorbed between the two.", "The transition across r²SCAN's least direct gap is forbidden or nearly so: its Kane energy 2|p|²/m is under 0.01 eV. No transition at that point up to 3.0 eV higher has a mean Kane energy of 1 eV.", "Some polarisation reaches 1 per μm at 3.08 eV, and at 3.22 eV all of them do, a spread of 0.14 eV. The first polarisation lies at 16° from c and the last at 40° from a, 86° apart.", "Up to 10 eV, the mean ε₂, smoothed by 0.1 eV, has peaks of 1.5 at 3.3 eV, 5.4 at 4.5 eV, 5.4 at 7.2 eV and 3.6 at 8.8 eV.", "Sunlight (AM1.5G) offers 1.7 mA/cm² above the band gap of 3.04 eV, of which a film 500 nm thick on a mirror, with no reflection at its front, absorbs 1.0. With only the radiative loss of a perfect absorber with that gap, a film's efficiency would be 2.6%.", "The remaining notes are on the crystal's structure and ground state.", "Without a U, the gap in r²SCAN of a compound with moments on an open d shell can be several times too narrow.", "The ground state leaves out spin–orbit coupling, which is strong on Ru, and can change or remove the moments, and with them the order and any gap."]}, "run_times": {"this_property": ["HSE06 single point with band energies (24 atoms, 32 k-points, bands at 6 k-points, spin-polarised): 52 s on 16 vCPUs (Intel Xeon).", "r²SCAN single point with independent-particle optics (24 atoms, 144 k-points, 174 bands, k·p interpolation between the k-points, spin-polarised): 71 s on 16 vCPUs (Intel Xeon).", "r²SCAN single point with independent-particle optics (24 atoms, 144 k-points, 1 k-point for the optics, 63 empty bands, spin-polarised): 70 s on 16 vCPUs (Intel Xeon).", "Together these used 51 vCPU-minutes."]}}